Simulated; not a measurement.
{"formula": "EuNb8O14", "space_group": "Pbam", "property": "electric field gradients and quadrupole couplings", "method": {"name": "r²SCAN", "program": "dft", "known_error": "In our tests on 74 crystals, none a known magnet or with a U, 83 quadrupole couplings lay typically 10% from the measured ones, but small ones can be far off, and in four salts with nearly degenerate d orbitals Fe's Mössbauer splittings were mostly 1.6 to 3 times too large."}, "notes": ["The gradients are for atoms at rest. Vzz is the tensor's principal value of largest size. A coupling is the size of eQVzz/h, for the isotope's tabulated quadrupole moment Q (Stone, IAEA, INDC(NDS)-0833, 2021). A site's number counts its element's sites in the structure's order.", "Spin–orbit coupling is left out, which can move the gradients at and beside Eu. In our tests it moved some heavy elements' by next to nothing, and Bi's in Bi₂Se₃ by over half.", "We haven't compared a gradient at Eu with measurement, so the known error doesn't cover it.", "The gradients are those of the magnetic state, whose order, uneven filling of the orbitals or slight distortion can give a site a gradient or an asymmetry that the structure's symmetry forbids. Where it makes a site's atoms differ, the largest is given. An NQR line leaves out the hyperfine field of that order, which would split it.", "The remaining notes are on the crystal's structure and ground state.", "r²SCAN can make the volume of a compound of divalent Eu 5% too small.", "r²SCAN can choose the wrong magnetic order in a metal."], "caution": "Some of these results are doubtful; see the notes after them.", "structure": {"cell": {"a": 9.222, "b": 10.292, "c": 5.949}, "sites": [["Eu", "2a", 0, 0, 0], ["Nb", "4g", 0.1197, 0.3352, 0], ["Nb", "4h", 0.1161, 0.8369, 0.5], ["Nb", "8i", 0.1258, 0.5766, 0.2312], ["O", "2b", 0, 0, 0.5], ["O", "2d", 0, 0.5, 0.5], ["O", "4g", 0.2344, 0.1504, 0], ["O", "4h", 0.2335, 0.6805, 0.5], ["O", "8i", 0.0053, 0.7535, 0.2463], ["O", "8i", 0.2379, 0.9141, 0.2456]], "relaxed_in": "r²SCAN", "starting_structure": "a calculated one from the Materials Project"}, "values": {"sites": {"Eu": {"Vzz_1e21_V_per_m2": -11.6, "asymmetry": 0.26, "isotope": "151Eu", "quadrupole_coupling_size_MHz": 254, "highest_NQR_line_MHz": 75.3}, "Nb1": {"Vzz_1e21_V_per_m2": -12.2, "asymmetry": 0.03, "Vzz_axis": "towards a neighbouring O", "isotope": "93Nb", "quadrupole_coupling_size_MHz": 94.7, "highest_NQR_line_MHz": 15.8}, "Nb2": {"Vzz_1e21_V_per_m2": -10.4, "asymmetry": 0.87, "Vzz_axis": "towards a neighbouring O", "isotope": "93Nb", "quadrupole_coupling_size_MHz": 80.3, "highest_NQR_line_MHz": 12.5}, "Nb3": {"Vzz_1e21_V_per_m2": -9.79, "asymmetry": 0.42, "Vzz_axis": "towards a neighbouring O", "isotope": "93Nb", "quadrupole_coupling_size_MHz": 75.7, "highest_NQR_line_MHz": 12.4}, "O1": {"Vzz_1e21_V_per_m2": 2.29, "asymmetry": 0.41, "isotope": "17O", "quadrupole_coupling_size_MHz": 1.42, "highest_NQR_line_MHz": 0.412}, "O2": {"Vzz_1e21_V_per_m2": -1.88, "asymmetry": 0.66, "isotope": "17O", "quadrupole_coupling_size_MHz": 1.16, "highest_NQR_line_MHz": 0.325}, "O3": {"Vzz_1e21_V_per_m2": 1.43, "asymmetry": 0.6, "isotope": "17O", "quadrupole_coupling_size_MHz": 0.887, "highest_NQR_line_MHz": 0.251}, "O4": {"Vzz_1e21_V_per_m2": -3.6, "asymmetry": 0.03, "isotope": "17O", "quadrupole_coupling_size_MHz": 2.23, "highest_NQR_line_MHz": 0.669}, "O5": {"Vzz_1e21_V_per_m2": -1.82, "asymmetry": 0.17, "isotope": "17O", "quadrupole_coupling_size_MHz": 1.13, "highest_NQR_line_MHz": 0.336}, "O6": {"Vzz_1e21_V_per_m2": 1.36, "asymmetry": 0.79, "isotope": "17O", "quadrupole_coupling_size_MHz": 0.844, "highest_NQR_line_MHz": 0.231}}}, "ground_state": {"method": "r²SCAN", "program": "dft", "energy_above_hull_meV_per_atom": 0, "magnetic_order": "ferromagnetic", "kind_of_order_is_decided_in_this_method": false}, "notes_on_the_results": {"notes": ["By Löwdin's projections, Nb1's d orbitals hold 3.62 electrons, and dxy + dx²−y² − (dxz + dyz)/2 − dz² is −0.64, with z along the axis of Vzz; Nb2's d orbitals hold 3.07 electrons, and dxy + dx²−y² − (dxz + dyz)/2 − dz² is −0.11, with z along the axis of Vzz; Nb3's d orbitals hold 3.65 electrons, and dxy + dx²−y² − (dxz + dyz)/2 − dz² is −0.63, with z along the axis of Vzz. These counts move charge from anions to cations, so they compare only between sites with like neighbours, and to about 0.03 electron. A positive imbalance makes Vzz more positive, but uneven p orbitals, which aren't counted, often outweigh it.", "At Eu, O1, O2, O3, O4, O5 and O6, a coarser mesh of k-points may change the gradient by up to a quarter, or by 0.04 × 10²¹ V/m² where it is small.", "Where the asymmetry is near 1, Vzz's sign and axis say little.", "The remaining notes are on the crystal's structure and ground state.", "The magnetic order is undecided, since the lowest states are too close to rank with confidence.", "r²SCAN puts europium's filled 4f states too high, which often closes a gap, and then makes its magnetic order unreliable. In that functional the crystal's electrons nearly fill whole bands, so the real one may well be a semiconductor."]}, "run_times": {"this_property": ["r²SCAN single point with electric field gradients, 2 runs (46 atoms, spin-polarised): 2.0 min (90 k-points) and 5.1 min (200 k-points) on 16 vCPUs (AMD EPYC).", "r²SCAN single point (46 atoms, 168 k-points, spin-polarised): 4.0 min on 16 vCPUs (AMD EPYC).", "Together these used 2.9 vCPU-hours."]}}